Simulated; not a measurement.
{"step": "CH3NC(CH3)NCH2* → CH3NC(CH3)NCH* + H*", "face": "Ru(10-15)", "about": "Part of a network of reactions for the thermal atomic layer deposition of Ru on itself. The slab was cut from the crystal at rev-vdW-DF2's lattice (a = 2.711, c = 4.276 Å), and is 7.2 Å thick, with its lowest 50% of atoms held. It has narrow (0001) terraces, between steps of both close-packed sorts. In rev-vdW-DF2's tests of this slab with Cl, CO and an adatom, a finer k-mesh than the energies' moved an energy of adsorption by up to 0.01 eV (0.6%), a wider cell (where the site was the same) by 0.01 eV (0.6%), and more held layers by 0.13 eV (7.0%), where the percentages are of those energies' mean size.", "method": "Plane-wave PAW DFT in our DFT code. rev-vdW-DF2 made the structures and vibrations, from starts that learned potentials proposed, and r²SCAN+rVV10, optB88-vdW and RPBE are single points on those structures. optB88-vdW is close kin to rev-vdW-DF2, so their agreement shows little, and RPBE has no dispersion, so it binds large fragments too weakly. A star marks what is adsorbed. Each fragment is alone in its cell on a clean face, where a film that grows is crowded and rough. Energies are electronic, with no zero-point energy unless they say so. The slab is Ru80, with its lowest 40 atoms held, in a cell of 1.35 nm² by 25 Å, with a dipole correction. Its k-mesh is 2×2 shifted for structures and 3×3 for energies, which are extrapolated from a Gaussian smearing of 0.2 eV. Each energy had a search for lower electronic states. rev-vdW-DF2's also tested for a magnet, and the other methods have spin only where it found one. Wavenumbers are with the slab held still, so by the reduced mass the stretch of a bond to one of its atoms is too low, by up to about half where that atom is much the lighter. Reactants and products are each at their lowest found, and apart, from runs that aren't among those timed here. Free molecules and solids were relaxed in rev-vdW-DF2 too, in cells and meshes of their own, and each method has one cutoff for them and the slab. Atoms count as bonded within 1.22 times the sum of their covalent radii plus 0.1 Å, and hollows of different stacking aren't told apart.", "search": "The learned potential PET-MAD began 18 scans and 40 guesses with the bonds half made, and refined the lowest, which it also tried at 24 other places. Another learned potential climbed from 32 copies of the lowest tops. DFT tried 4 of the lowest paths, and a lower one may exist. Moves between sites and conformers are taken to be faster than the step. One calculator jumped between all these structures, which is the likely cause of any warning on its trajectory's energy.", "known_errors": ["Against 15 barriers of small molecules on Ru, Rh, Ir and NiAl, derived from measurements (three are those of functionals that match molecular beams, one of them RPBE), the mean absolute error was 0.41 eV (46% of the mean size) in rev-vdW-DF2, 0.50 (55%) in r²SCAN+rVV10, 0.35 (39%) in optB88-vdW and 0.16 (18%) in RPBE. On average rev-vdW-DF2 put the 7 from the gas 0.56 eV (77%) too low, the 5 splittings on the surface 0.29 eV (31%) too low and the 3 recombinations 0.28 eV (22%) too high. In rev-vdW-DF2, 29 differences between them of over 0.2 eV (0.87 on average) were 58% off, and 86% had the right sign. So rev-vdW-DF2 missed our pass mark (0.2 eV and 25%, with differences under 50% off and 85% right in sign). RPBE met it. Trends between faces are barely tested. No measured case had a halogen, a precursor or a large ligand, or was on Mo or a silicide.", "A random 162 steps were searched again on PET-MAD alone, about three times as hard and from another seed. In rev-vdW-DF2 its top was over 0.1 eV lower (about 14% of a typical barrier) in 24, and that much higher in 11. Only 10 of the lower ones were converged saddles that lead to the products, and those were at most 0.5 eV lower.", "As a test of the program alone, VASP made r²SCAN+rVV10 single points on the same structures for 1099 steps of smaller fragments without spin. Its barriers differed from our DFT code's by a mean 0.004 eV (0.6% of their mean size), and by at most 0.03."], "outcome": "The top is a saddle that was converged on DFT's forces, with a negative curvature along its mode. DFT relaxations from its two sides gave the structures before and after it. Those could stop at 0.05 eV/Å, so either may be a shelf and no true minimum.", "top_above_the_reactants_eV": {"rev-vdW-DF2": 0.74, "r²SCAN+rVV10": 0.7, "optB88-vdW": 0.88, "RPBE": 1.25, "range": "0.55 eV, 62% of their mean size (0.18 eV without RPBE)"}, "top_above_the_free_molecule_eV": {"rev-vdW-DF2": -3.0, "r²SCAN+rVV10": -3.43, "optB88-vdW": -2.82, "RPBE": -1.07, "range": "2.36 eV, 91% of their mean size (0.61 eV without RPBE)", "signs": "agree"}, "reaction_energy_eV": {"rev-vdW-DF2": -0.06, "r²SCAN+rVV10": -0.1, "optB88-vdW": 0.04, "RPBE": 0.41, "range": "0.51 eV, 334% of their mean size (0.14 eV without RPBE)", "signs": "differ"}, "rates": {"about": "By transition-state theory, at kT/h over the highest in free energy of the top and the two sides, with no tunnelling, diffusion or count of equivalent paths. Where two fragments meet, a constant is per site, and is to be multiplied by both coverages. The adsorbate's atoms vibrate harmonically on a rigid slab, with imaginary modes and those under 50 cm⁻¹ raised to that, which understates the entropy of what is loosely bound.", "°C": [200, 300, 400], "forward": {"rev-vdW-DF2_zero_point_change_to_the_top_eV": -0.16, "rev-vdW-DF2_prefactor_over_the_top_at_300_°C_per_s": "2.0e+12", "log10_rate_constant_per_s": {"rev-vdW-DF2": [6.1, 7.2, 8.0], "r²SCAN+rVV10": [6.6, 7.6, 8.4], "optB88-vdW": [4.6, 6.0, 6.9], "RPBE": [0.7, 2.8, 4.2], "range": [5.9, 4.8, 4.2], "range_without_RPBE": [2.0, 1.6, 1.5]}}, "backward": {"rev-vdW-DF2_zero_point_change_to_the_top_eV": -0.04, "rev-vdW-DF2_prefactor_over_the_top_at_300_°C_per_s": "6.0e+12", "log10_rate_constant_per_s": {"rev-vdW-DF2": [4.6, 6.1, 7.1], "r²SCAN+rVV10": [4.7, 6.1, 7.1], "optB88-vdW": [4.1, 5.7, 6.7], "RPBE": [4.2, 5.7, 6.8], "range": [0.6, 0.4, 0.4], "range_without_RPBE": [0.6, 0.4, 0.4]}}, "from_the_gas": {"about": "Of an ideal gas that is trapped at every collision, and then either leaves or takes this step, on 15 sites a nm².", "collisions_per_site_and_s_at_10_Pa": [8800.0, 8000.0, 7400.0], "log10_chance_per_collision": {"rev-vdW-DF2": [0.0, 0.0, 0.0], "r²SCAN+rVV10": [0.0, 0.0, 0.0], "optB88-vdW": [0.0, 0.0, 0.0], "RPBE": [0.0, 0.0, 0.0], "range": [0.0, 0.0, 0.0], "range_without_RPBE": [0.0, 0.0, 0.0]}}}, "in_rev-vdW-DF2": {"apart": {"CH3NC(CH3)NCH2*": "C to 1 Ru; N to 1 Ru (×2)", "CH3NC(CH3)NCH*": "C to 2 Ru; N to 2 Ru; N to 1 Ru", "H*": "H to 2 Ru"}, "along_the_path": {"before": {"eV_against_the_top_on_the_structures_mesh": -0.72, "parting_C1–H2_Å": 1.1, "bonded": "C to 1 Ru; N to 1 Ru (×2)"}, "top": {"eV_against_the_top_on_the_structures_mesh": 0.0, "parting_C1–H2_Å": 1.51, "bonded": "C to 2 Ru; H to 1 Ru; N to 2 Ru; N to 1 Ru"}, "after": {"eV_against_the_top_on_the_structures_mesh": -0.35, "parting_C1–H2_Å": 2.26, "bonded": "C to 2 Ru; H to 3 Ru; N to 2 Ru; N to 1 Ru"}}, "at_the_top": {"bonds_to_the_slab_Å": {"C1–Ru(s)": [2.12, 2.33], "H2–Ru(s)": [1.78], "N4–Ru(s)": [2.04, 2.21], "N10–Ru(s)": [2.15]}, "own_bonds_Å": {"C1–N4": 1.44, "N4–C5": 1.39, "C5–C6": 1.5, "C5–N10": 1.32, "N10–C11": 1.47}, "bader_charge_e": -0.71, "bader_charges_e": {"C1": 0.06, "N4": -1.09, "C5": 0.95, "C6": 0.01, "N10": -1.09, "C11": 0.31}, "work_function_eV": {"clean": 4.87, "with_it": 4.11}, "d_band_centre_of_the_bonded_atoms_when_clean_eV": -1.4, "largest_move_of_a_slab_atom_Å": 0.19, "wavenumbers_cm-1": "786i 72 111 124 145 180 194 219 292 314 345 377 485 512 531 632 697 795 856 927 991 1008 1065 1111 1116 1167 1261 1346 1372 1391 1399 1417 1429 1433 1465 2898 2927 2930 2969 2995 3001 3033", "structure_Å": "C1 0.00 0.00 0.72; H2 -1.38 0.32 0.20; H3 -0.29 0.34 1.73; N4 0.20 -1.42 0.61; C5 -0.03 -2.41 1.55; C6 -1.06 -2.18 2.62; H7 -1.71 -1.34 2.35; H8 -0.57 -1.97 3.59; H9 -1.69 -3.07 2.75; N10 0.69 -3.52 1.46; C11 0.41 -4.60 2.41; H12 1.20 -5.35 2.33; H13 0.38 -4.23 3.45; H14 -0.55 -5.09 2.17; Ru(s) -0.68 0.82 -1.36; Ru(s) 1.61 1.09 -0.13; Ru(s) -0.39 -1.86 -1.47; Ru(s) 2.06 -1.53 -0.22; Ru(s) 2.05 -4.20 -0.07"}}, "notes": ["No barrier was sought between the gas and its adsorbed state."], "run_times": ["a search for a fragment's poses with the learned potential PET-MAD (94 atoms): 894 s on 16 vCPUs (AMD EPYC).", "a search for a step's saddles with the learned potential PET-MAD (94 atoms): 604 s on 16 vCPUs (Intel Xeon).", "rev-vdW-DF2 search for a saddle and its ends in our DFT code, with the learned potential PET-MAD choosing the steps, 2 runs (94 atoms): 927 to 1,676 s each on 16 vCPUs (AMD EPYC, Intel Xeon).", "rev-vdW-DF2 relaxation of a slab in our DFT code (80 atoms): 45 s on 16 vCPUs (AMD EPYC).", "rev-vdW-DF2 single point on a slab in our DFT code, with a search for lower electronic states, 3 runs (80 to 94 atoms): 31 to 1,093 s each on 16 vCPUs (AMD EPYC, Intel Xeon).", "r²SCAN+rVV10 single point on a slab in our DFT code, with a search for lower electronic states, 2 runs (80 to 94 atoms): 170 to 352 s each on 16 vCPUs (AMD EPYC, Intel Xeon).", "optB88-vdW single point on a slab in our DFT code, with a search for lower electronic states, 2 runs (80 to 94 atoms): 45 to 63 s each on 16 vCPUs (AMD EPYC).", "RPBE single point on a slab in our DFT code, with a search for lower electronic states, 2 runs (80 to 94 atoms): 39 to 81 s each on 16 vCPUs (AMD EPYC).", "searches for saddles and their ends with a learned potential, and not DFT (94 atoms): 18 s on one shared H100.", "rev-vdW-DF2 force constants of an adsorbate by finite differences in our DFT code, 3 runs (94 atoms): 824 to 2,134 s each on 16 vCPUs (AMD EPYC, Intel Xeon)."]}